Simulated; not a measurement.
{"formula": "AgAlSiO4", "space_group": "I-4", "property": "second-order optical susceptibility", "method": {"name": "r²SCAN perturbation theory to third order, for the electrons at low frequency with the ions held", "program": "The DFT code for the response for the crystal's structure, with our own scripts for the figures over directions", "known_error": "In our tests on 17 crystals with gaps over 1.5 eV in r²SCAN, a main entry was typically 15% from the one measured with infrared light and at worst 3 times it, in NaNO₂, and small entries were far rougher."}, "notes": ["The response has local fields but no excitons, and keeps r²SCAN's own gap, which is about 2.8 eV on its k-mesh, though a mesh can miss the band edges.", "d is half of χ⁽²⁾, in Voigt's notation with x, y and z along a, b and c. Symmetry, and Kleinman's at low frequency, gives the entries that aren't listed, and all change sign in the inverted crystal.", "A powder's d is Kurtz and Perry's root mean square over orientations, which ignores phase matching. The largest d is a size, without its sign.", "Miller's ratio is the powder's d over the cube of the mean linear susceptibility.", "The remaining notes are on the crystal's structure and ground state.", "r²SCAN puts Cu's and Ag's filled d levels too high, so such a compound's gap is typically 0.8 to 1.5 eV too narrow, and can close."], "values": {"powder_d_pm_per_V": 0.34, "largest_d_with_pump_and_harmonic_polarised_alike_pm_per_V": 0.47, "light_polarised_for_that_d": "at θ = 55° from z and φ = 0° from x", "d_pm_per_V": {"d31": -0.41, "d14": 0.0}, "refractive_indices_for_light_polarised": {"across c": 1.688, "along c": 1.684}, "miller_ratio_pm_per_V": 0.055}, "structure": {"cell": {"a": 4.991, "c": 7.614}, "sites": [["Ag", "2a", 0, 0, 0], ["Al", "2b", 0, 0, 0.5], ["Si", "2c", 0, 0.5, 0.25], ["O", "8g", 0.1246, 0.2633, 0.3716]], "relaxed_in": "r²SCAN", "starting_structure": "a calculated one from the Alexandria database"}, "ground_state": {"method": "r²SCAN", "program": "dft", "energy_above_hull_meV_per_atom": 30, "magnetic_order": "none"}, "notes_on_the_results": {"notes": ["The structure was relaxed with older ones."]}, "run_times": {"this_property": ["r²SCAN DFPT Raman tensors and χ⁽²⁾ with their ground state (7 atoms, 4×4×4 k-mesh, further k-points of its own for the field's response): 28 s on 16 vCPUs (Intel Xeon)."]}}